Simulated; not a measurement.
{"formula": "Cs2NaAsBr6", "space_group": "Fm-3m", "property": "electric field gradients and quadrupole couplings", "method": {"name": "r²SCAN+rVV10", "program": "dft", "known_error": "In our tests on 74 crystals, 83 quadrupole couplings of various elements lay typically 10% from the measured ones, and within 25% four times in five, though small ones can be far off."}, "notes": ["The gradients are for atoms at rest. Vzz is the tensor's principal value of largest size. A coupling is the size of eQVzz/h, for the isotope's tabulated quadrupole moment Q (Stone, IAEA, INDC(NDS)-0833, 2021).", "The remaining notes are on the crystal's structure and ground state.", "The gap of a halide in r²SCAN+rVV10 is typically 25 to 35% too narrow, by our tests."], "values": {"sites": {"Cs": {"Vzz_1e21_V_per_m2": 0.0}, "Na": {"Vzz_1e21_V_per_m2": 0.0}, "As": {"Vzz_1e21_V_per_m2": 0.0}, "Br": {"Vzz_1e21_V_per_m2": 30.6, "asymmetry": 0.0, "Vzz_axis": "along ⟨100⟩ (along its bonds to As and Na)", "isotope": "79Br", "quadrupole_coupling_size_MHz": 228, "highest_NQR_line_MHz": 114}}}, "structure": {"cell": {"a": 10.988}, "sites": [["Cs", "8c", 0.25, 0.25, 0.25], ["Na", "4a", 0, 0, 0], ["As", "4b", 0.5, 0.5, 0.5], ["Br", "24e", 0.2597, 0, 0]], "relaxed_in": "r²SCAN+rVV10", "starting_structure": "a calculated one from the Materials Project"}, "ground_state": {"method": "r²SCAN+rVV10", "program": "dft", "energy_above_hull_meV_per_atom": 25, "magnetic_order": "none"}, "notes_on_the_results": {"notes": ["Among the atoms of Br, Vzz lies along 3 different directions.", "By Löwdin's projections, Br's p orbital along the axis of Vzz holds 1.62 electrons, and the two across it 1.89 each on average. These counts move charge from anions to cations, so they compare only between sites with like neighbours, and to about 0.03 electron. In our tests such counts followed large changes of a gradient, but not always those of about 10%."]}, "run_times": {"this_property": ["r²SCAN+rVV10 single point with electric field gradients (10 atoms, 5×5×5 k-mesh): 15 s on 4 vCPUs (Intel Xeon).", "r²SCAN+rVV10 single point (10 atoms, 5×5×5 k-mesh): 15 s on 4 vCPUs (Intel Xeon).", "Together these used 2.0 vCPU-minutes."]}}